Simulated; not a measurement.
{"formula": "Li2FeGaO4", "space_group": "P2/m", "property": "electric field gradients and quadrupole couplings", "method": {"name": "r²SCAN+U (U = 2.5 eV on Fe)", "program": "dft", "known_error": "In our tests on 74 crystals, none a known magnet or with a U, 83 quadrupole couplings lay typically 10% from the measured ones, but small ones can be far off, and in four salts with nearly degenerate d orbitals Fe's Mössbauer splittings were mostly 1.6 to 3 times too large."}, "notes": ["The gradients are for atoms at rest. Vzz is the tensor's principal value of largest size. A coupling is the size of eQVzz/h, for the isotope's tabulated quadrupole moment Q (Stone, IAEA, INDC(NDS)-0833, 2021). A site's number counts its element's sites in the structure's order.", "The gradients are those of the magnetic state, whose order, uneven filling of the orbitals or slight distortion can give a site a gradient or an asymmetry that the structure's symmetry forbids. Where it makes a site's atoms differ, the largest is given. An NQR line leaves out the hyperfine field of that order, which would split it.", "The remaining notes are on the crystal's structure and ground state.", "In our tests on oxides, the gap in r²SCAN with a U missed measured ones by 0.5 eV on average, and was about as often too wide as too narrow.", "r²SCAN+U can choose the wrong magnetic order, or give one to a crystal that really has none."], "structure": {"cell": {"a": 5.092, "b": 2.929, "c": 5.11, "beta": 109.51}, "sites": [["Li", "1a", 0, 0, 0], ["Li", "1e", 0.5, 0.5, 0], ["Fe", "1f", 0, 0.5, 0.5], ["Ga", "1g", 0.5, 0, 0.5], ["O", "2m", 0.2475, 0, 0.7286], ["O", "2n", 0.2626, 0.5, 0.2743]], "relaxed_in": "r²SCAN+U (U = 2.5 eV on Fe)", "starting_structure": "a calculated one, made by putting other elements into a structure from the Materials Project or the Crystallography Open Database and relaxing it with the learned potential PET-OMat"}, "values": {"sites": {"Li1": {"Vzz_1e21_V_per_m2": 0.05, "asymmetry": 0.12, "isotope": "7Li", "quadrupole_coupling_size_MHz": 0.048, "highest_NQR_line_MHz": 0.024}, "Li2": {"Vzz_1e21_V_per_m2": 0.031, "asymmetry": 0.5, "isotope": "7Li", "quadrupole_coupling_size_MHz": 0.03, "highest_NQR_line_MHz": 0.016}, "Fe": {"Vzz_1e21_V_per_m2": 1.93, "asymmetry": 0.19}, "Ga": {"Vzz_1e21_V_per_m2": 1.28, "asymmetry": 0.64, "Vzz_axis": "at 55° to its shortest bond (to O)", "isotope": "69Ga", "quadrupole_coupling_size_MHz": 5.29, "highest_NQR_line_MHz": 2.82}, "O1": {"Vzz_1e21_V_per_m2": 1.7, "asymmetry": 0.56, "isotope": "17O", "quadrupole_coupling_size_MHz": 1.05, "highest_NQR_line_MHz": 0.299}, "O2": {"Vzz_1e21_V_per_m2": -2.15, "asymmetry": 0.79, "isotope": "17O", "quadrupole_coupling_size_MHz": 1.33, "highest_NQR_line_MHz": 0.364}}}, "ground_state": {"method": "r²SCAN+U", "program": "dft", "energy_above_hull_meV_per_atom": 39, "magnetic_order": "antiferromagnetic"}, "notes_on_the_results": {"notes": ["By Löwdin's projections, Ga's p orbital along the axis of Vzz holds 0.47 electrons, and the two across it 0.47 each on average. These counts move charge from anions to cations, so they compare only between sites with like neighbours, and to about 0.03 electron. In our tests an imbalance of under 0.2 electron followed the gradient poorly."]}, "run_times": {"this_property": ["r²SCAN+U single point with electric field gradients (16 atoms, 280 k-points, spin-polarised): 7 s on 16 vCPUs (AMD EPYC).", "r²SCAN+U single point (16 atoms, 280 k-points, spin-polarised): 8 s on 16 vCPUs (AMD EPYC).", "Together these used 4.0 vCPU-minutes."]}}